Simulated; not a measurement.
{"formula": "BaSc4In5", "space_group": "P4/mmm", "property": "plasma frequency and Fermi velocity", "method": {"name": "r²SCAN", "program": "The DFT code and BoltzTraP2 26.3.1", "known_error": "In our tests on 28 metals, its plasma frequencies missed the measured ones by 13% in the median and were mostly too high, most of all in the magnets Fe and FeSn, at 1.7 and 2.6 times the measured."}, "notes": ["BoltzTraP2 interpolated the bands from 546 irreducible k-points. The sums over the Fermi surface are at 300 K, without spin–orbit coupling. The plasma frequency is Drude's, unscreened. All electrons are taken to have one mean free path λ, which isn't calculated. Correlations that make electrons heavier are left out."], "values": {"plasma_frequency_eV": 3.09, "rms_fermi_velocity_1e5_m_per_s": 3.81, "resistivity_times_mean_free_path_1e-16_ohm_m2": 23.0, "lowest_plasma_frequency_eV": 1.87, "highest_plasma_frequency_eV": 3.55, "resistivity_times_mean_free_path_along_best_axis_1e-16_ohm_m2": 16.8, "resistivity_times_mean_free_path_along_worst_axis_1e-16_ohm_m2": 89.8}, "structure": {"cell": {"a": 3.663, "c": 18.592}, "sites": [["Ba", "1a", 0, 0, 0], ["Sc", "2g", 0, 0, 0.2266], ["Sc", "2g", 0, 0, 0.409], ["In", "1d", 0.5, 0.5, 0.5], ["In", "2h", 0.5, 0.5, 0.1373], ["In", "2h", 0.5, 0.5, 0.3182]], "relaxed_in": "r²SCAN", "starting_structure": "a calculated one from the Alexandria database"}, "ground_state": {"method": "r²SCAN", "program": "dft", "energy_above_hull_meV_per_atom": 64, "magnetic_order": "none"}, "notes_on_the_results": {"notes": ["The plasma frequency is 3.55 eV in the ab plane and 1.87 along c, with a root mean square of 3.09. On their own k-mesh, these sums have 0.63 states per eV and atom at the Fermi level.", "The resistivity times λ is 16.8 × 10⁻¹⁶ Ω m² in the ab plane and 89.8 along c, with a harmonic mean of 23.0."]}, "run_times": {"this_property": ["r²SCAN single point with band energies (10 atoms, 256 k-points, bands at 45 k-points): 19 s on 4 vCPUs (AMD EPYC).", "r²SCAN single point with band energies, 6 runs (10 atoms, 256 k-points): from 9 s (bands at 108 k-points) to 22 s (bands at 320 k-points) on 16 vCPUs (AMD EPYC), summing to 96 s.", "BoltzTraP2, band interpolation and Boltzmann transport, 4 runs (10 atoms, 11 bands): from 5 s (45 irreducible k-points) to 9 s (546 irreducible k-points) on 4 vCPUs (AMD EPYC), summing to 25 s.", "Together these used 29 vCPU-minutes."]}}